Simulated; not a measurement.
{"material": "amorphous SiO₂/largely crystalline HfO₂ with an oxide layer of 50% Dy and 50% Ta", "family": "dipole layers between amorphous silica and largely crystalline hafnia", "design": {"dopant": "Ta", "codopant": "Dy", "share": 50}, "added_cations_1e14_per_cm2": {"Dy": 3.63, "Ta": 3.63}, "method": "Learned potentials made this structure. NEP89 quenched the two films, and PET-MAD relaxed them, and then, with every mass set to 25 u, melted the middle of the stack at 5000 K, held it at 3200 K for 4.5 ps, cooled it to 1400 K in 9 ps and then to 100 K, and relaxed it. r²SCAN in our DFT code at 500 eV (PAW, Γ point, dipole correction) then relaxed it for up to 12 steps, towards 0.12 eV/Å. Atoms tagged 0 stayed where the potentials put them, and those tagged 2 moved as one body. The undoped stacks' and crystalline oxides' values were calculated beforehand in our DFT code, with the same PAW files. A threshold shift is the vacuum step of a blank, which is the same stack with a layer of HfO₂, less this stack's. The learned potential is poor for open 4f shells, so it melted Y in place of Dy, and only the DFT relaxation tells the two apart. There Dy is trivalent, with its 4f electrons held in the core, so their levels are left out of the gap.", "check_against_measurements": "This method missed its check: for six elements, differences between mean shifts were 0.32 V off, where 0.25 was allowed and predicting no change gives 0.44. That supports a large change's direction, and not its size. The other quantities are unchecked. Measured with Dy alone, in other stacks: about −0.25 V from a 1 nm cap, of which an unknown share reached the interface (Van Elshocht et al., Journal of Vacuum Science and Technology B 27, 209, 2009).", "limits": "There is no silicon channel, gate metal or fixed charge, and the layer was put at the interface by hand. The potentials have no explicit long-range electrostatics. PET-MAD's energies favour large dipoles more than r²SCAN's do, so it probably exaggerates differences between layers. The slab's free faces can set its gap. The melt's height is fixed by an assumed volume for each oxide, which the added thickness mostly repeats.", "note": "This is one small glass. Its step scatters from glass to glass by 0.6 to 1.2 V, depending on the layer, so only the mean of many is a prediction. A state's shares are as our DFT code divides it among the atoms, and another division would give other shares.", "caution": "Some of these results are doubtful; see the notes after them.", "zero_of_the_shifts": "The blank only adds HfO₂ to HfO₂, which should shift nothing, yet its vacuum step lies 0.26 ± 0.05 V from that of the stack with no layer, for an unknown cause. So the zero of these shifts is unsure by about that much, and those from the blank were mostly more negative than the measured ones. This layer's mean shift is negative from the blank and positive from the stack with no layer, so the calculation doesn't show which way it moves a threshold.", "threshold_shift_of_all_cells_V": {"mean": -0.116, "standard_error": 0.074, "cells": 128, "mean_from_the_stack_with_no_layer": 0.149}, "r2SCAN": {"vacuum_step_hafnia_less_silica_eV": 0.403, "slab_gap_eV": 3.16, "highest_filled_state_shares": {"O": 0.95, "Si": 0.01, "Hf": 0.02, "Dy": 0.02, "Ta": 0.01}, "lowest_empty_state_shares": {"O": 0.56, "Si": 0.42, "Hf": 0.0, "Dy": 0.0, "Ta": 0.02}, "threshold_shift_V": -1.953, "largest_force_left_eV_per_angstrom": 0.541, "dopants": {"Dy": {"effective_coordination_number": 5.39, "oxygen_bond_angstrom": 2.285, "share_of_its_oxygens_on_Si": 0.21, "share_of_its_oxygens_on_Hf": 0.68}, "Ta": {"effective_coordination_number": 5.32, "oxygen_bond_angstrom": 1.953, "share_of_its_oxygens_on_Si": 0.22, "share_of_its_oxygens_on_Hf": 0.7}}, "Si_O_Si_bridges": 43, "oxygens_on_one_Si": 9, "O_O_bonds": 0}, "structure_from_the_learned_potentials": {"cell_angstrom": [10.5, 10.5, 29.0], "elements": "O O Si O O O O O O O Si O O O Si Si O O Si Si O O Si Si O O Si O Si Si O Si Si Si Si Si O Si Si O Si O Si O O O O O Si O O O O O O Si O O O O O O O Si O O Si O O O O O Hf O O Hf O O O O O Hf Hf Hf O Hf O O O O Hf O O O Hf O O Hf Hf O O O O O O O Hf O O O Hf Hf Hf O O O O O O O O Hf O O O Hf Hf Hf O Hf O Hf O O Hf O O O O Hf Hf Hf O O Dy O O O O Ta O O Dy Dy O O O Ta O O Ta O Ta O O O O Dy", "tags": "010111010010110100001001011111000111000000000101000011110111110111111000211212212211112222212211112211211212211121122121221121121222211211221221111111111111111111111111", "positions_angstrom": [[8.918, 8.432, 8.224], [2.244, 8.26, 11.776], [9.775, 1.052, 6.99], [6.859, 9.144, 9.542], [9.08, 9.239, 10.751], [6.431, 5.31, 14.71], [4.837, 8.443, 7.822], [6.504, 0.159, 14.747], [6.283, 1.078, 8.438], [0.777, 1.049, 6.403], [5.809, 6.679, 14.106], [5.702, 6.305, 5.394], [1.297, 10.003, 9.997], [5.021, 6.66, 9.847], [7.134, 6.383, 6.266], [0.867, 8.032, 12.674], [3.78, 4.45, 5.139], [2.109, 9.531, 5.278], [1.842, 8.138, 6.12], [5.511, 2.351, 7.792], [8.492, 0.277, 12.857], [2.535, 3.349, 7.092], [4.111, 5.93, 5.789], [8.239, 5.086, 10.077], [6.579, 3.515, 7.569], [0.231, 9.531, 12.749], [0.6, 0.953, 9.734], [4.179, 4.898, 11.593], [9.624, 10.31, 11.859], [8.315, 8.313, 9.686], [4.159, 5.885, 7.413], [8.142, 3.76, 7.292], [2.794, 3.078, 8.662], [3.442, 1.561, 12.801], [2.731, 4.244, 11.333], [10.394, 5.384, 12.183], [8.94, 2.442, 6.691], [2.239, 0.499, 5.976], [9.228, 8.556, 6.633], [8.087, 7.658, 5.864], [5.133, 6.892, 8.256], [8.111, 5.044, 6.266], [3.501, 2.99, 5.828], [4.367, 2.756, 8.861], [4.866, 2.257, 6.318], [10.281, 1.136, 11.13], [2.849, 6.98, 5.47], [6.724, 4.795, 10.616], [3.508, 9.333, 8.151], [3.264, 0.193, 7.257], [6.653, 6.576, 7.808], [2.259, 8.384, 7.688], [4.278, 6.968, 14.544], [10.415, 6.986, 11.884], [2.744, 2.75, 11.953], [2.576, 9.616, 10.936], [0.204, 7.961, 6.176], [2.475, 4.275, 9.713], [6.61, 0.85, 11.117], [5.926, 6.639, 12.42], [1.152, 9.439, 15.889], [2.923, 1.429, 14.327], [8.663, 4.085, 8.802], [6.524, 0.178, 9.745], [3.732, 9.574, 9.751], [9.423, 4.69, 11.099], [5.481, 5.756, 11.152], [1.786, 1.917, 9.215], [1.482, 4.958, 12.086], [9.102, 10.183, 6.381], [2.8, 1.732, 5.045], [9.939, 0.973, 8.61], [10.412, 8.108, 23.528], [5.24, 10.498, 20.273], [6.889, 10.455, 18.223], [6.912, 2.86, 23.53], [1.673, 5.283, 20.302], [1.665, 4.153, 23.902], [3.412, 1.384, 22.141], [3.405, 0.103, 18.483], [10.411, 9.359, 21.944], [3.412, 2.858, 23.528], [10.348, 0.838, 16.048], [10.411, 9.142, 19.772], [10.4, 0.047, 18.233], [8.719, 6.461, 18.495], [8.662, 1.714, 23.955], [3.412, 6.635, 22.143], [6.913, 6.634, 22.142], [8.661, 9.403, 23.902], [8.663, 5.522, 22.43], [5.107, 8.635, 16.652], [10.413, 6.637, 22.139], [1.661, 1.712, 23.953], [1.667, 1.325, 18.774], [3.312, 2.608, 18.163], [8.594, 1.291, 16.755], [6.897, 9.175, 16.093], [3.412, 8.109, 23.53], [5.162, 1.712, 23.954], [1.583, 10.488, 20.31], [8.718, 7.968, 19.976], [10.412, 1.386, 22.142], [5.02, 1.765, 12.891], [10.33, 2.438, 18.413], [5.163, 6.962, 23.954], [3.455, 3.992, 19.806], [6.911, 9.358, 21.946], [10.411, 4.11, 21.948], [10.36, 2.794, 15.392], [5.178, 1.295, 18.553], [3.449, 9.098, 19.79], [6.914, 8.107, 23.529], [10.374, 7.854, 17.996], [10.466, 5.245, 18.35], [5.158, 4.153, 23.903], [8.659, 4.154, 23.904], [8.641, 2.776, 20.128], [6.912, 1.385, 22.142], [5.114, 2.75, 19.968], [8.665, 6.962, 23.955], [5.162, 0.272, 22.429], [5.204, 5.25, 20.254], [1.698, 2.796, 20.128], [3.412, 4.109, 21.944], [6.868, 3.974, 19.818], [6.937, 9.102, 19.748], [1.661, 0.273, 22.427], [5.233, 8.013, 19.8], [5.162, 5.523, 22.43], [5.162, 9.403, 23.903], [8.661, 0.274, 22.429], [6.912, 4.108, 21.946], [8.65, 0.062, 20.191], [1.713, 6.506, 18.566], [1.66, 9.403, 23.9], [4.987, 1.663, 16.496], [8.663, 5.297, 20.257], [3.412, 9.357, 21.945], [10.412, 2.858, 23.53], [10.424, 3.908, 19.873], [1.661, 5.523, 22.43], [1.661, 6.962, 23.954], [9.897, 4.988, 13.657], [8.233, 4.325, 15.049], [3.367, 5.321, 18.306], [6.98, 2.453, 18.392], [7.087, 5.225, 18.181], [9.09, 9.261, 15.798], [10.431, 7.93, 15.99], [0.968, 7.453, 14.185], [1.708, 1.353, 16.696], [5.23, 6.679, 18.095], [0.942, 4.791, 15.295], [7.532, 2.711, 13.816], [2.942, 3.976, 15.583], [6.808, 7.866, 14.638], [8.605, 1.406, 18.673], [3.196, 7.883, 18.117], [1.586, 7.996, 20.005], [6.813, 1.173, 13.256], [1.583, 6.65, 16.46], [3.284, 2.251, 16.063], [9.39, 6.23, 16.071], [7.29, 7.867, 17.895], [8.255, 6.739, 10.003], [3.067, 0.204, 11.993], [3.136, 8.239, 15.831]]}, "structure_after_r2SCAN": {"cell_angstrom": [10.5, 10.5, 29.0], "elements": "O O Si O O O O O O O Si O O O Si Si O O Si Si O O Si Si O O Si O Si Si O Si Si Si Si Si O Si Si O Si O Si O O O O O Si O O O O O O Si O O O O O O O Si O O Si O O O O O Hf O O Hf O O O O O Hf Hf Hf O Hf O O O O Hf O O O Hf O O Hf Hf O O O O O O O Hf O O O Hf Hf Hf O O O O O O O O Hf O O O Hf Hf Hf O Hf O Hf O O Hf O O O O Hf Hf Hf O O Dy O O O O Ta O O Dy Dy O O O Ta O O Ta O Ta O O O O Dy", "tags": "010111010010110100001001011111000111000000000101000011110111110111111000211212212211112222212211112211211212211121122121221121121222211211221221111111111111111111111111", "positions_angstrom": [[8.918, 8.432, 8.224], [2.354, 8.21, 11.58], [9.775, 1.052, 6.99], [6.896, 9.14, 9.555], [9.125, 9.215, 10.728], [6.927, 5.461, 14.674], [4.837, 8.443, 7.822], [6.603, 0.464, 14.489], [6.283, 1.078, 8.438], [0.777, 1.049, 6.403], [6.254, 6.787, 14.066], [5.702, 6.305, 5.394], [1.342, 10.02, 9.922], [5.049, 6.686, 9.846], [7.134, 6.383, 6.266], [0.979, 7.99, 12.459], [3.78, 4.45, 5.139], [2.109, 9.531, 5.278], [1.842, 8.138, 6.12], [5.511, 2.351, 7.792], [8.67, 0.26, 12.917], [2.535, 3.349, 7.092], [4.111, 5.93, 5.789], [8.234, 5.053, 10.1], [6.579, 3.515, 7.569], [0.37, 9.485, 12.574], [0.619, 0.96, 9.714], [4.176, 5.006, 11.607], [9.702, 10.29, 11.817], [8.343, 8.273, 9.698], [4.159, 5.885, 7.413], [8.142, 3.76, 7.292], [2.794, 3.078, 8.662], [3.674, 1.604, 12.536], [2.768, 4.293, 11.273], [10.412, 5.384, 12.168], [8.94, 2.442, 6.691], [2.239, 0.499, 5.976], [9.228, 8.556, 6.633], [8.087, 7.658, 5.864], [5.133, 6.892, 8.256], [8.111, 5.044, 6.266], [3.501, 2.99, 5.828], [4.367, 2.756, 8.861], [4.866, 2.257, 6.318], [10.338, 1.137, 11.116], [2.849, 6.98, 5.47], [6.703, 4.774, 10.582], [3.508, 9.333, 8.151], [3.264, 0.193, 7.257], [6.653, 6.576, 7.808], [2.259, 8.384, 7.688], [4.805, 7.178, 14.679], [10.514, 6.948, 11.691], [2.89, 2.747, 11.715], [2.62, 9.644, 10.876], [0.204, 7.961, 6.176], [2.505, 4.336, 9.65], [7.327, 1.0, 10.868], [6.088, 6.662, 12.378], [1.646, 9.94, 15.342], [3.516, 1.733, 14.126], [8.663, 4.085, 8.802], [6.782, 0.213, 9.664], [3.777, 9.641, 9.718], [9.4, 4.656, 11.137], [5.522, 5.792, 11.157], [1.773, 1.943, 9.189], [1.487, 4.897, 12.054], [9.102, 10.183, 6.381], [2.8, 1.732, 5.045], [9.939, 0.973, 8.61], [10.938, 8.782, 23.138], [5.758, 11.166, 19.881], [7.438, 11.161, 17.915], [7.438, 3.534, 23.14], [2.165, 5.928, 19.925], [2.191, 4.828, 23.512], [3.938, 2.059, 21.751], [3.951, 0.78, 18.081], [10.936, 10.034, 21.554], [3.938, 3.533, 23.138], [10.835, 1.261, 15.742], [10.92, 9.779, 19.428], [10.843, 0.671, 17.822], [9.232, 7.093, 18.087], [9.188, 2.389, 23.565], [3.938, 7.31, 21.753], [7.439, 7.309, 21.752], [9.186, 10.078, 23.512], [9.188, 6.197, 22.04], [5.645, 9.192, 16.384], [10.939, 7.312, 21.749], [2.187, 2.387, 23.563], [2.167, 1.985, 18.399], [3.718, 3.286, 17.748], [9.031, 1.969, 16.336], [7.419, 9.495, 15.671], [3.938, 8.783, 23.14], [5.687, 2.387, 23.564], [2.098, 11.146, 19.904], [9.232, 8.617, 19.615], [10.937, 2.06, 21.752], [5.251, 1.598, 12.183], [10.837, 3.069, 18.045], [5.688, 7.637, 23.564], [3.952, 4.638, 19.426], [7.437, 10.033, 21.556], [10.937, 4.784, 21.558], [10.779, 3.173, 15.043], [5.733, 1.944, 18.128], [3.975, 9.784, 19.414], [7.439, 8.782, 23.139], [10.944, 8.502, 17.702], [11.032, 5.812, 17.907], [5.684, 4.828, 23.513], [9.184, 4.829, 23.514], [9.126, 3.396, 19.742], [7.438, 2.06, 21.752], [5.621, 3.403, 19.517], [9.19, 7.637, 23.565], [5.688, 0.947, 22.039], [5.711, 5.901, 19.869], [2.21, 3.441, 19.772], [3.938, 4.783, 21.554], [7.376, 4.634, 19.436], [7.457, 9.754, 19.394], [2.186, 0.948, 22.037], [5.744, 8.681, 19.426], [5.688, 6.198, 22.04], [5.687, 10.077, 23.513], [9.186, 0.948, 22.039], [7.437, 4.782, 21.556], [9.193, 0.718, 19.824], [2.219, 7.168, 18.253], [2.186, 10.078, 23.51], [5.505, 2.475, 16.11], [9.23, 5.927, 19.853], [3.938, 10.032, 21.555], [10.938, 3.533, 23.14], [10.934, 4.541, 19.493], [2.187, 6.198, 22.04], [2.186, 7.637, 23.564], [9.94, 5.199, 13.675], [8.492, 4.012, 15.032], [3.87, 5.977, 17.95], [7.513, 3.182, 17.933], [7.575, 5.904, 17.859], [9.579, 9.846, 15.525], [10.924, 8.458, 15.699], [1.135, 7.478, 13.968], [2.19, 1.859, 16.342], [5.723, 7.283, 17.765], [1.124, 5.338, 15.212], [7.687, 2.93, 13.381], [3.148, 4.48, 15.098], [7.264, 8.075, 14.353], [9.09, 2.043, 18.299], [3.681, 8.548, 17.775], [2.113, 8.655, 19.693], [7.03, 1.321, 12.941], [2.07, 7.281, 16.17], [3.715, 2.868, 15.723], [9.77, 6.923, 15.974], [7.815, 8.522, 17.549], [8.262, 6.705, 9.989], [3.027, 0.193, 12.008], [3.688, 8.793, 15.557]]}, "notes_on_the_results": {"known_limit": "Where our DFT code holds a lanthanide's 4f shell in the core, it uses pslibrary's PAW files with an added f projector. That projector was set by agreement with VASP, so a repeat in VASP isn't wholly independent. "}, "run_times": ["melt and quench of 2 cells with the learned potential PET-MAD, 64 runs (168 atoms): 2,017 to 6,355 s each on 4 vCPUs (AMD EPYC, Intel Xeon).", "r²SCAN relaxation in our DFT code, 128 runs (168 atoms): 111 to 1,017 s each on 16 vCPUs (AMD EPYC, Intel Xeon).", "HSE06 single point in our DFT code, 4 runs (168 atoms): 610 to 1,222 s each on 16 vCPUs (AMD EPYC, Intel Xeon)."]}